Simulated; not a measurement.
{"formula": "Y3Si5", "space_group": "Fdd2", "property": "surface energy and work function", "of": {"face": "(0 3 1)", "terminations": ["Si, with 2 Si at 0.23 Å beneath it as cut", "2 Si, with 3 Y at 0.44 Å beneath it as cut"]}, "method": {"name": "r²SCAN on a slab", "program": "dft", "known_error": "In our r²SCAN tests, work functions were 0.2 eV too low on average and up to 0.7 (37 faces of 16 crystals), and five elements' mean surface energies within 21% of measurement; compounds' are untested."}, "notes": ["The surface stress is rough: in our test on one face of a metal, it went from 0.8 to 1.9 N/m with the mesh and the thickness.", "The cut breaks 24.2 Y–Si (2.93 to 3.18 Å) and 3.2 Si–Si (2.39 to 2.42 Å) bonds per nm², for the two new faces together.", "The slab's two sides differ, so its energy and stress are their means, and any pair of numbers is in the order of the terminations.", "The slab is bare and stoichiometric. A learned potential (PET-OMat) chose its cut and starting positions, from which r²SCAN relaxed it, with its middle held. A reconstruction may have been missed, and no other thickness was tried."], "caution": "The crystal's structure or ground state is in some doubt; see the notes after the results.", "structure": {"cell": {"a": 5.658, "b": 16.945, "c": 13.466}, "sites": [["Y", "8a", 0, 0, 0], ["Y", "16b", -0.0002, 0.1687, 0.5046], ["Si", "8a", 0, 0, 0.4362], ["Si", "16b", 0.0135, 0.3358, 0.5867], ["Si", "16b", 0.0224, 0.1738, 0.9117]], "relaxed_in": "r²SCAN", "starting_structure": "a calculated one from the Alexandria database", "slab": {"atoms": 64, "thickness_A": 10.4, "surface_cell": {"a": 5.66, "b": 21.9, "gamma": 90.0}}}, "values": {"mean_surface_energy_J_per_m2": 1.06, "work_function_eV": [4.14, 3.75], "mean_tensile_surface_stress_averaged_over_directions_N_per_m": 1.0, "outer_atoms_move_out_from_slab_middle_A": [{"Si": -0.03}, {"Si": 0.08}]}, "ground_state": {"method": "r²SCAN", "program": "dft", "energy_above_hull_meV_per_atom": 7, "magnetic_order": "none"}, "notes_on_the_results": {"notes": ["The remaining notes are on the crystal's structure and ground state.", "The crystal lies 7 meV per atom above another structure of this formula, one from our own calculations in space group P-62c."]}, "run_times": {"this_property": ["The learned potential PET-OMat, first guess at the structure, which DFT may not use (16 atoms): 8 s on 4 vCPUs (Intel Xeon).", "The learned potential PET-OMat, screening and relaxations of candidate slabs, 3 runs (at most 112 atoms): from 41 s (1 face) to 4.0 min (16 faces) on 16 vCPUs (AMD EPYC), summing to 5.5 min.", "r²SCAN relaxation in a fixed cell, 3 runs (cell with vacuum): from 45 s (32 atoms, 35 k-points, 5 steps) to 3.0 min (96 atoms, 12 k-points, 7 steps) on 16 vCPUs (AMD EPYC), summing to 5.2 min.", "r²SCAN single point, 4 runs: from 53 s (32 atoms, 70 k-points, cell with vacuum) to 2.1 min (96 atoms, 25 k-points, cell with vacuum) on 16 vCPUs (AMD EPYC), summing to 5.4 min.", "r²SCAN single point (16 atoms, 700 k-points): 88 s on 4 vCPUs (Intel Xeon 6975P-C).", "r²SCAN single point (16 atoms, 750 k-points): 5 s on one H100 GPU.", "Together these used 4.4 vCPU-hours and 5 s of an H100.", "These runs were for 3 cuts of its faces together."]}}